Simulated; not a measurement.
{"formula": "Mg2GaAl", "space_group": "P4/mmm", "property": "relaxed structure and formation energy", "method": {"name": "r²SCAN", "program": "dft", "known_error": "On alloys and other crystals with few anions or none in our tests, it missed measured formation enthalpies by 0.05 eV per atom and volumes by 1.5% on average. Its competing phases and elements may have used any of our builds. Put on one zero, their energies agreed within 0.13 meV per atom in nine of ten, but about one magnetic run in fifty ended in another state."}, "notes": ["A learned potential took the relaxation's first steps, and DFT finished it. No distortion of lower symmetry was looked for, except any that an order of spins or orbitals brings, so the crystal may be unstable against one.", "The hull is built from a list of measured and predicted phases of these elements, in the same method. Most of those were relaxed by a learned potential and then loosely by DFT, which in a few left the potential's cell as it was.", "The states at the Fermi level are averaged over about 0.1 eV.", "The formation energy is relative to hcp Mg, α-Ga and fcc Al.", "Our list of phases has no other structure of this formula, so none was compared."], "values": {"formation_energy_eV_per_atom": -0.056, "energy_above_hull_meV_per_atom": 59, "cohesive_energy_eV_per_atom": 2.52, "band_gap_eV": 0.0, "states_at_fermi_level_per_eV_per_atom": 0.35, "unenhanced_sommerfeld_coefficient_mJ_per_K2_per_mol_of_atoms": 0.82, "density_g_per_cm3": 3.25, "volume_Å3_per_atom": 18.55, "magnetic_order": "none", "dimensions_of_bonding": 3, "is_polar": false, "nearest_neighbours_Å": {"Mg–Al": 2.97, "Mg–Ga": 2.97}, "neighbours": {"Mg": "4 Ga at 2.97 Å, 4 Al at 2.97 Å and 4 Mg at 2.98 Å [cuboctahedron]", "Ga": "8 Mg at 2.97 Å and 4 Al at 2.98 Å [cuboctahedron]", "Al": "8 Mg at 2.97 Å and 4 Ga at 2.98 Å [cuboctahedron]"}, "lowest_mixture_of_other_formulas": [{"formula": "Mg2Ga", "space_group": "P-62c", "share_of_atoms": 0.75, "formation_energy_eV_per_atom": -0.154, "structure_is_from": "the Materials Project"}, {"formula": "Al", "share_of_atoms": 0.25}], "energy_above_that_mixture_meV_per_atom": 59}, "structure": {"cell": {"a": 4.218, "c": 4.172}, "sites": [["Mg", "2e", 0, 0.5, 0.5], ["Ga", "1a", 0, 0, 0], ["Al", "1c", 0.5, 0.5, 0]], "relaxed_in": "r²SCAN", "before_relaxation": {"source": "a calculated one from the Alexandria database", "space_group": "P4/mmm", "cell": {"a": 4.281, "c": 4.168}, "sites": [["Mg", "2e", 0, 0.5, 0.5], ["Ga", "1a", 0, 0, 0], ["Al", "1c", 0.5, 0.5, 0]]}}, "notes_on_the_results": {"notes": ["No lower state came from starting with parallel or opposed spins."]}, "run_times": {"relaxation_and_ground_state": ["The learned potential PET-MAD, first guess at the structure, which DFT may not use (4 atoms): 9 s on 4 vCPUs (AMD EPYC).", "r²SCAN single point, 9 runs: from 6 s (4 atoms, 128 k-points, spin-polarised) to 11 s (8 atoms, 216 k-points, spin-polarised, light settings) on 4 vCPUs (Intel Xeon), summing to 72 s.", "r²SCAN relaxation (4 atoms, 490 k-points, 5 steps): 9 s on 4 vCPUs (Intel Xeon).", "r²SCAN relaxation (4 atoms, 2,662 k-points, 5 steps): 5 s on 16 vCPUs (AMD EPYC).", "r²SCAN single point with band energies (4 atoms, 588 k-points, bands at 270 k-points): 7 s on 4 vCPUs (Intel Xeon).", "Together these used 7.8 vCPU-minutes."]}}